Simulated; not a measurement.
{"film": "amorphous In–Zn oxide (In:Zn = 1:2)", "defect": "one added H", "method": "Plane-wave PAW DFT in VASP 6.6.1, with the potentials In_d, Ga_d_GW, Zn, O and H, at 450 eV, in a periodic amorphous cell of about 72 metal atoms, made self-consistent at the one k-point (¼, ¼, ¼). Each run begins with a rough one in PBEsol, which in a charged cell gives a BRMIX warning, as it starts from neutral atoms. Every run is a single point at a structure that r²SCAN relaxed in our DFT code, in a cell that a learned potential had quenched. A defect's structure is a minimum from a search about one site. It needn't be the lowest there, nor its charge the stable one. The cell has one defect for about 100 O, and a uniform background cancels any charge. Its O are matched to the perfect film's by the least movement, which also names any vacant site, and a distance from the defect is from the nearest of that site and its H. r²SCAN and LAK are meta-GGAs, and HSE06 is a screened hybrid. A quadrupole coupling, as NMR sees it, is C_Q = eQV_zz/h, where V_zz is the largest principal value in size of the electric field gradient at the nucleus, with the atoms at rest and no spin. η is that tensor's asymmetry, from 0 to 1, and near 1 the sign of C_Q means little. Q is 2.85783 for ²H, −25.58 for ¹⁷O, 772 for ¹¹⁵In, 107 for ⁷¹Ga and 122 for ⁶⁷Zn, in mb (Pyykkö, Mol. Phys. 116, 1328, 2018), the last good to 8%. The cores are frozen, so their polarisation is left out. The atoms described are any H, any hydroxyl's O, the nearest metal to any H on metal and, where electrons are trapped, the nearby metal or pair of metals whose spheres gain most s electrons in r²SCAN. Beside an H, those must also match the metals that hold the electrons in our DFT code. If that leaves no O or no metal, the most changed one is added, which is that within 4 Å whose 1s level the defect moves most, up or down. In, Ga and Zn count as bonded to O within 2.65, 2.35 and 2.5 Å, and to H within 2.45, 2.2 and 2.25, and H to O within 1.3.", "film's_making": "The film is modelled by 7 cubic, periodic and stoichiometric cells of 156 atoms, with no surface and no hydrogen of their own. A learned potential cooled each from a melt, at 10 K/ps from 1,900 to 700 K, at no pressure. 1 more of this film's cells was dropped for beginning to crystallise. r²SCAN relaxed the cells to zero pressure, though a cube keeps a shear stress of about 1 GPa, and aged them: it put a vacancy (neutral, and +2) or a proton at each O, or a hydride beside each metal atom, relaxed, undid that and relaxed again, and kept any form that was over 0.04 eV lower with no O–O or metal–metal bond. A wider search can still find lower ones. A sputtered or ALD film isn't made so, and its structure may differ.", "known_errors": "Against PySCF's r²SCAN with all electrons in 11 small molecules, the gradients at In, Ga and Zn were on average 10 to 12% too small with the usual potentials, and 2 to 4% with semicore ones, which free the next s and p shells. With either they were about 4% too small at O, and 3% too large at H. In four cells of amorphous InGaZnO₄, semicore potentials raised In's by 10%, Ga's by 9% and Zn's by 4%. No value here is corrected for that. In five defects' cells with the usual potentials, a cutoff of 600 eV or four k-points moved an element's in r²SCAN by under 1% on average. No larger cell was tried, and no second code has repeated a film.", "lab_check": "Against seven measured couplings of Zn, Ga and O in crystalline oxides and hydroxides, r²SCAN's median miss was 20%, which misses our bar of 15%, LAK's 20% and HSE06's 18%. r²SCAN's were 20 to 26% too small at three Ga, 43% at the one Zn, and up to 17% too large at three O. With semicore potentials, which we tried afterwards, its median miss was 18%. We found none at In or H, or in a film.", "series": "Quadrupole couplings: added H atoms in amorphous In–Zn oxide (In:Zn = 1:2)", "cell": {"name": "cell 3, site 138", "atoms_with_no_defect": "In24 Zn48 O84", "side_Å": 12.44, "film's_density_g/cm³": 6.17}, "charge": "+1", "hydrogen_is": "a hydroxyl", "atoms_within_4_Å_of_the_defect_or_described_below,_by_their_numbers_in_this_cell,_xyz_in_Å": "H 156: 0.00 0.00 0.00; O 151: 0.30 0.28 -0.88; O 149: -0.87 -1.74 1.12; Zn 65: 0.37 -1.29 -2.05; Zn 42: -2.32 -1.09 -0.02; Zn 35: -0.63 1.80 -1.81; Zn 27: 2.11 1.16 -1.15; Zn 43: 0.36 -1.23 2.56; O 102: 1.35 -2.47 -0.69; O 127: -1.77 -1.16 -1.99; O 81: 1.89 2.15 0.53; Zn 25: 2.58 -1.42 0.41; Zn 29: 1.72 1.21 2.24; O 138: -1.38 2.77 -0.26; O 86: 2.16 -0.66 2.22; O 101: -0.14 1.88 2.62; O 78: -2.96 0.14 1.43; Zn 61: 0.26 3.21 0.91; Zn 40: -0.08 -3.42 0.38; O 141: 3.52 -0.14 -0.77; O 84: 1.21 2.22 -2.59; O 100: 2.05 -0.70 -3.35", "nuclei": [{"nucleus": "²H of atom 156", "is": "a hydroxyl's H", "neighbours_(and_how_many_O_each_metal_has)": "nearest O at 0.968 and 2.25 Å; its O has Zn at 1.96 Å (5 O), Zn at 2.02 Å (4 O), Zn at 2.03 Å (4 O)", "C_Q_MHz": {"r²SCAN": 0.289, "LAK": 0.289, "HSE06": 0.29}, "η": {"r²SCAN": 0.02, "LAK": 0.02, "HSE06": 0.02}}, {"nucleus": "¹⁷O of atom 151", "is": "a hydroxyl's O", "neighbours_(and_how_many_O_each_metal_has)": "Zn at 1.96 Å (5 O), Zn at 2.02 Å (4 O), Zn at 2.03 Å (4 O); H at 0.968 Å", "from_the_defect_Å": 0.97, "in_the_perfect_film": "Zn at 1.93 Å (5 O), Zn at 1.97 Å (4 O), Zn at 1.98 Å (4 O), Zn at 1.98 Å (4 O)", "moved_from_there_Å": 0.14, "in_the_perfect_film_in_r²SCAN": {"C_Q_MHz": -2.43, "η": 0.65}, "C_Q_MHz": {"r²SCAN": -7.16, "LAK": -7.44, "HSE06": -7.22}, "η": {"r²SCAN": 0.22, "LAK": 0.21, "HSE06": 0.21}}, {"nucleus": "⁶⁷Zn of atom 42", "is": "the most changed metal within 4 Å", "neighbours": "O at 1.96, 2.00, 2.03 and 2.04 Å; nearest metal Zn at 2.60 Å", "from_the_defect_Å": 2.56, "in_the_perfect_film": "O at 1.94, 1.97, 1.97 and 2.17 Å; nearest metal Zn at 2.88 Å", "moved_from_there_Å": 1.11, "in_the_perfect_film_in_r²SCAN": {"C_Q_MHz": 22.2, "η": 0.78}, "C_Q_MHz": {"r²SCAN": 24.2, "LAK": 24.8, "HSE06": 24.5}, "η": {"r²SCAN": 0.45, "LAK": 0.45, "HSE06": 0.47}}], "other_atoms_within_4_Å": {"columns": "the atom (and its neighbours), its distance from the defect in Å, C_Q in MHz in the perfect film in r²SCAN, the same here in r²SCAN, LAK and HSE06, and η here in r²SCAN", "rows": ["O 149 (InZn3) 2.25 -1.29 -2.19 -2.09 2.29 1.00", "Zn 65 (5 O) 2.45 -30.3 -23.3 -23.6 -23.8 0.76", "Zn 35 (4 O) 2.63 17.1 22.4 23.0 22.9 0.62", "Zn 27 (4 O) 2.67 11.6 19.1 19.6 19.8 0.77", "Zn 43 (4 O) 2.87 -19.7 -20.3 -20.5 -21.3 0.32", "O 102 (InZn3) 2.90 -2.17 -2.20 -2.11 -2.33 0.32", "O 127 (In2Zn2, was In2Zn3) 2.90 -1.70 -2.20 -2.11 -2.23 0.53", "O 81 (Zn4) 2.91 -3.37 -3.63 -3.46 -3.76 0.52", "Zn 25 (4 O) 2.97 17.9 16.7 17.1 16.8 0.26", "Zn 29 (4 O) 3.07 13.2 13.7 14.0 14.2 0.55", "O 138 (In2Zn2) 3.10 1.58 1.50 1.44 1.50 0.80", "O 86 (Zn4) 3.17 2.17 2.05 2.03 2.09 0.26", "O 101 (InZn3) 3.23 -2.19 -2.37 -2.11 -2.58 0.77", "O 78 (In3Zn) 3.29 -2.25 2.04 1.92 2.10 0.65", "Zn 61 (5 O) 3.35 -6.9 -8.1 -8.4 -8.4 0.77", "Zn 40 (5 O) 3.44 -11.5 -11.7 -11.9 -12.0 0.60", "O 141 (In2Zn2) 3.60 2.67 2.35 2.23 2.42 0.59", "O 84 (InZn3) 3.62 -2.16 -1.97 -1.91 -2.12 0.48", "O 100 (In2Zn2) 3.99 -1.82 -1.89 -1.77 -2.01 0.38"]}, "run_times": ["r²SCAN ground state, with core levels and field gradients, in VASP, 2 runs (156 to 157 atoms): 591 to 632 s each on 16 vCPUs (AMD EPYC).", "LAK ground state, with core levels and field gradients, in VASP (157 atoms): 1,459 s on 16 vCPUs (Intel Xeon).", "HSE06 ground state, with core levels and field gradients, in VASP (157 atoms): 2,381 s on 16 vCPUs (AMD EPYC)."]}